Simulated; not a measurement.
{"series": "Ions by the loss of X from Fe(CO)4X, in the gas", "what_changes": "the ligand X", "about": "These values are gathered from the members' own records, and the series may have further members that aren't given here. A pair of members is compared in the methods that have both. The methods disagree on it if two put it in opposite orders, each by more than any stated margin, and it's otherwise too close to tell if one is within that margin. Signs are counted likewise. A percentage is null where the mean size is within the margin. Agreement between methods doesn't show that they're right.", "quantities": [{"quantity": "the threshold at 0 K of dissociative attachment, with the electron on what is lost, in eV", "methods_and_checks": ["A threshold is the least energy that an electron has to bring for the parts at rest, with no barrier or resonance calculated, and a negative one means that the step gives out energy. Single points in PySCF, in a triple-zeta basis with diffuse functions (quadruple zeta for CCSD(T)), on ωB97X-D3(BJ) structures, with a shared spin–orbit shift and, unless the value is vertical, zero-point energy. A member may never have been made. Each ion has the lowest form that any start reached. Other isomers weren't searched for, and may lie lower. Thresholds of attachment aren't checked against measurements."], "members": [{"member": "e⁻ + FeH(CO)4 → Fe(CO)4 + H⁻ (X = H)", "note": "The methods disagree on the spin of Fe(CO)4: the singlet is lower in B2GP-PLYP-D3(BJ), by up to 1.11 eV. The relaxed Fe(CO)4 is taken as the triplet in every method. The double hybrid lies 0.67 eV outside the other functionals' range for this value. Either side may be wrong, as where one determinant describes a species badly. Its own record has more doubts.", "ωB97M-V": 1.82, "PBE0-D3(BJ)": 1.88, "r²SCAN-D4": 1.91, "B2GP-PLYP-D3(BJ)": 2.58}, {"member": "e⁻ + FeF(CO)4 → Fe(CO)4 + F⁻ (X = F)", "note": "The methods disagree on the spin of Fe(CO)4: the singlet is lower in B2GP-PLYP-D3(BJ), by up to 1.11 eV. The relaxed Fe(CO)4 is taken as the triplet in every method. In the reference determinant of B2GP-PLYP-D3(BJ), Fe(CO)4 is a mixture of spins (⟨S²⟩ is 2.44, against 2.00 for a pure triplet), which makes B2GP-PLYP-D3(BJ) less sure.", "ωB97M-V": 0.63, "PBE0-D3(BJ)": 0.43, "r²SCAN-D4": 0.47, "B2GP-PLYP-D3(BJ)": 0.41}, {"member": "e⁻ + FeCl(CO)4 → Fe(CO)4 + Cl⁻ (X = Cl)", "note": "The methods disagree on the spin of Fe(CO)4: the singlet is lower in B2GP-PLYP-D3(BJ), by up to 1.11 eV. The relaxed Fe(CO)4 is taken as the triplet in every method. In the reference determinant of B2GP-PLYP-D3(BJ), Fe(CO)4 is a mixture of spins (⟨S²⟩ is 2.44, against 2.00 for a pure triplet), which makes B2GP-PLYP-D3(BJ) less sure.", "ωB97M-V": -0.35, "PBE0-D3(BJ)": -0.45, "r²SCAN-D4": -0.5, "B2GP-PLYP-D3(BJ)": -0.36}, {"member": "e⁻ + FeBr(CO)4 → Fe(CO)4 + Br⁻ (X = Br)", "note": "The methods disagree on the spin of Fe(CO)4: the singlet is lower in B2GP-PLYP-D3(BJ), by up to 1.11 eV. The relaxed Fe(CO)4 is taken as the triplet in every method. In the reference determinant of B2GP-PLYP-D3(BJ), Fe(CO)4 is a mixture of spins (⟨S²⟩ is 2.44, against 2.00 for a pure triplet), which makes B2GP-PLYP-D3(BJ) less sure.", "ωB97M-V": -0.54, "PBE0-D3(BJ)": -0.61, "r²SCAN-D4": -0.67, "B2GP-PLYP-D3(BJ)": -0.49}, {"member": "e⁻ + FeI(CO)4 → Fe(CO)4 + I⁻ (X = I)", "note": "The methods disagree on the spin of Fe(CO)4: the singlet is lower in B2GP-PLYP-D3(BJ), by up to 1.11 eV. The relaxed Fe(CO)4 is taken as the triplet in every method. In the reference determinant of B2GP-PLYP-D3(BJ), Fe(CO)4 is a mixture of spins (⟨S²⟩ is 2.44, against 2.00 for a pure triplet), which makes B2GP-PLYP-D3(BJ) less sure.", "ωB97M-V": -0.75, "PBE0-D3(BJ)": -0.76, "r²SCAN-D4": -0.82, "B2GP-PLYP-D3(BJ)": -0.55}], "agreement": {"margin": 0.05, "all methods": {"on_each_member's_sign": {"agree": 5, "disagree": 0}, "on_each_pair's_order": {"agree": 10, "disagree": 0}}, "PBE0-D3(BJ) against ωB97M-V": {"on_each_member's_sign": {"agree": 5, "disagree": 0}, "on_each_pair's_order": {"agree": 10, "disagree": 0}, "mean_difference": -0.064, "mean_absolute_difference_as_percent_of_the_mean_size": 10.8, "mean_absolute_difference_in_changes_between_members_as_percent_of_their_mean_size": 9.7}, "r²SCAN-D4 against ωB97M-V": {"on_each_member's_sign": {"agree": 5, "disagree": 0}, "on_each_pair's_order": {"agree": 10, "disagree": 0}, "mean_difference": -0.084, "mean_absolute_difference_as_percent_of_the_mean_size": 14.7, "mean_absolute_difference_in_changes_between_members_as_percent_of_their_mean_size": 9.2}, "B2GP-PLYP-D3(BJ) against ωB97M-V": {"on_each_member's_sign": {"agree": 5, "disagree": 0}, "on_each_pair's_order": {"agree": 10, "disagree": 0}, "mean_difference": 0.156, "mean_absolute_difference_as_percent_of_the_mean_size": 30.3, "mean_absolute_difference_in_changes_between_members_as_percent_of_their_mean_size": 34.4}}}, {"quantity": "the threshold at 0 K of dissociative ionisation, in eV", "methods_and_checks": ["A threshold is the least energy that an electron has to bring for the parts at rest, with no barrier or resonance calculated, and a negative one means that the step gives out energy. Single points in PySCF, in a triple-zeta basis with diffuse functions (quadruple zeta for CCSD(T)), on ωB97X-D3(BJ) structures, with a shared spin–orbit shift and, unless the value is vertical, zero-point energy. A member may never have been made. Each ion has the lowest form that any start reached. Other isomers weren't searched for, and may lie lower. The check that follows covers only the members that are marked as within it. On 16 measured thresholds of dissociative ionisation (of halomethanes, three hydrides and three carbonyls), ωB97M-V is off by a mean of 0.25 eV (2.1%), which passes the limit of 3% that was set beforehand, as do its trends."], "members": [{"member": "e⁻ + FeH(CO)4 → Fe(CO)4⁺ + H + 2 e⁻ (X = H)", "note": "The methods disagree on the spin of Fe(CO)4⁺: the quartet is lower in ωB97M-V, by up to 0.05 eV. The relaxed Fe(CO)4⁺ is taken as the doublet in every method.", "ωB97M-V": 9.53, "PBE0-D3(BJ)": 9.75, "r²SCAN-D4": 10.33, "B2GP-PLYP-D3(BJ)": 10.64}, {"member": "e⁻ + FeF(CO)4 → Fe(CO)4⁺ + F + 2 e⁻ (X = F)", "note": "The methods disagree on the spin of Fe(CO)4⁺: the quartet is lower in ωB97M-V, by up to 0.05 eV. The relaxed Fe(CO)4⁺ is taken as the doublet in every method.", "ωB97M-V": 10.92, "PBE0-D3(BJ)": 10.94, "r²SCAN-D4": 11.5, "B2GP-PLYP-D3(BJ)": 11.32}, {"member": "e⁻ + FeCl(CO)4 → Fe(CO)4⁺ + Cl + 2 e⁻ (X = Cl)", "note": "The methods disagree on the spin of Fe(CO)4⁺: the quartet is lower in ωB97M-V, by up to 0.05 eV. The relaxed Fe(CO)4⁺ is taken as the doublet in every method.", "ωB97M-V": 10.2, "PBE0-D3(BJ)": 10.36, "r²SCAN-D4": 10.81, "B2GP-PLYP-D3(BJ)": 10.7}, {"member": "e⁻ + FeBr(CO)4 → Fe(CO)4⁺ + Br + 2 e⁻ (X = Br)", "note": "The methods disagree on the spin of Fe(CO)4⁺: the quartet is lower in ωB97M-V, by up to 0.05 eV. The relaxed Fe(CO)4⁺ is taken as the doublet in every method.", "ωB97M-V": 9.65, "PBE0-D3(BJ)": 9.94, "r²SCAN-D4": 10.4, "B2GP-PLYP-D3(BJ)": 10.3}, {"member": "e⁻ + FeI(CO)4 → Fe(CO)4⁺ + I + 2 e⁻ (X = I)", "note": "The methods disagree on the spin of Fe(CO)4⁺: the quartet is lower in ωB97M-V, by up to 0.05 eV. The relaxed Fe(CO)4⁺ is taken as the doublet in every method. ωB97M-V lies 0.37 eV outside the other functionals' range for this value, so the main value is unsure. In smaller compounds of transition metals where it did so, CCSD(T) usually lay towards the others.", "ωB97M-V": 9.13, "PBE0-D3(BJ)": 9.5, "r²SCAN-D4": 9.93, "B2GP-PLYP-D3(BJ)": 9.92}], "agreement": {"margin": 0.05, "all methods": {"on_each_member's_sign": {"agree": 5, "disagree": 0}, "on_each_pair's_order": {"agree": 9, "disagree": 1}}, "PBE0-D3(BJ) against ωB97M-V": {"on_each_member's_sign": {"agree": 5, "disagree": 0}, "on_each_pair's_order": {"agree": 10, "disagree": 0}, "mean_difference": 0.212, "mean_absolute_difference_as_percent_of_the_mean_size": 2.1, "mean_absolute_difference_in_changes_between_members_as_percent_of_their_mean_size": 19.5}, "r²SCAN-D4 against ωB97M-V": {"on_each_member's_sign": {"agree": 5, "disagree": 0}, "on_each_pair's_order": {"agree": 10, "disagree": 0}, "mean_difference": 0.708, "mean_absolute_difference_as_percent_of_the_mean_size": 7.2, "mean_absolute_difference_in_changes_between_members_as_percent_of_their_mean_size": 14.8}, "B2GP-PLYP-D3(BJ) against ωB97M-V": {"on_each_member's_sign": {"agree": 5, "disagree": 0}, "on_each_pair's_order": {"agree": 9, "disagree": 1}, "mean_difference": 0.69, "mean_absolute_difference_as_percent_of_the_mean_size": 7.0, "mean_absolute_difference_in_changes_between_members_as_percent_of_their_mean_size": 40.2}}}, {"quantity": "the threshold at 0 K of dissociative attachment, with the electron on what remains, in eV", "methods_and_checks": ["A threshold is the least energy that an electron has to bring for the parts at rest, with no barrier or resonance calculated, and a negative one means that the step gives out energy. Single points in PySCF, in a triple-zeta basis with diffuse functions (quadruple zeta for CCSD(T)), on ωB97X-D3(BJ) structures, with a shared spin–orbit shift and, unless the value is vertical, zero-point energy. A member may never have been made. Each ion has the lowest form that any start reached. Other isomers weren't searched for, and may lie lower. Thresholds of attachment aren't checked against measurements."], "members": [{"member": "e⁻ + FeH(CO)4 → Fe(CO)4⁻ + H (X = H)", "note": "In the reference determinant of B2GP-PLYP-D3(BJ), Fe(CO)4⁻ is a mixture of spins (⟨S²⟩ is 1.73, against 0.75 for a pure doublet), which makes B2GP-PLYP-D3(BJ) less sure.", "ωB97M-V": 0.65, "PBE0-D3(BJ)": 0.28, "r²SCAN-D4": 0.01, "B2GP-PLYP-D3(BJ)": 1.01}, {"member": "e⁻ + FeF(CO)4 → Fe(CO)4⁻ + F (X = F)", "note": "ωB97M-V lies 0.36 eV outside the other functionals' range for this value, so the main value is unsure. In smaller compounds of transition metals where it did so, CCSD(T) usually lay towards the others. In the reference determinant of B2GP-PLYP-D3(BJ), Fe(CO)4⁻ is a mixture of spins (⟨S²⟩ is 1.73, against 0.75 for a pure doublet), which makes B2GP-PLYP-D3(BJ) less sure.", "ωB97M-V": 2.04, "PBE0-D3(BJ)": 1.47, "r²SCAN-D4": 1.18, "B2GP-PLYP-D3(BJ)": 1.69}, {"member": "e⁻ + FeCl(CO)4 → Fe(CO)4⁻ + Cl (X = Cl)", "note": "In the reference determinant of B2GP-PLYP-D3(BJ), Fe(CO)4⁻ is a mixture of spins (⟨S²⟩ is 1.73, against 0.75 for a pure doublet), which makes B2GP-PLYP-D3(BJ) less sure.", "ωB97M-V": 1.32, "PBE0-D3(BJ)": 0.89, "r²SCAN-D4": 0.49, "B2GP-PLYP-D3(BJ)": 1.07}, {"member": "e⁻ + FeBr(CO)4 → Fe(CO)4⁻ + Br (X = Br)", "note": "In the reference determinant of B2GP-PLYP-D3(BJ), Fe(CO)4⁻ is a mixture of spins (⟨S²⟩ is 1.73, against 0.75 for a pure doublet), which makes B2GP-PLYP-D3(BJ) less sure.", "ωB97M-V": 0.77, "PBE0-D3(BJ)": 0.47, "r²SCAN-D4": 0.08, "B2GP-PLYP-D3(BJ)": 0.67}, {"member": "e⁻ + FeI(CO)4 → Fe(CO)4⁻ + I (X = I)", "note": "In the reference determinant of B2GP-PLYP-D3(BJ), Fe(CO)4⁻ is a mixture of spins (⟨S²⟩ is 1.73, against 0.75 for a pure doublet), which makes B2GP-PLYP-D3(BJ) less sure.", "ωB97M-V": 0.25, "PBE0-D3(BJ)": 0.03, "r²SCAN-D4": -0.4, "B2GP-PLYP-D3(BJ)": 0.28}], "agreement": {"margin": 0.05, "all methods": {"on_each_member's_sign": {"agree": 3, "disagree": 1, "too_close_to_tell": 1}, "on_each_pair's_order": {"agree": 9, "disagree": 1}}, "PBE0-D3(BJ) against ωB97M-V": {"on_each_member's_sign": {"agree": 4, "disagree": 0, "too_close_to_tell": 1}, "on_each_pair's_order": {"agree": 10, "disagree": 0}, "mean_difference": -0.378, "mean_absolute_difference_as_percent_of_the_mean_size": 37.6, "mean_absolute_difference_in_changes_between_members_as_percent_of_their_mean_size": 19.5}, "r²SCAN-D4 against ωB97M-V": {"on_each_member's_sign": {"agree": 3, "disagree": 1, "too_close_to_tell": 1}, "on_each_pair's_order": {"agree": 10, "disagree": 0}, "mean_difference": -0.734, "mean_absolute_difference_as_percent_of_the_mean_size": 73.0, "mean_absolute_difference_in_changes_between_members_as_percent_of_their_mean_size": 14.6}, "B2GP-PLYP-D3(BJ) against ωB97M-V": {"on_each_member's_sign": {"agree": 5, "disagree": 0}, "on_each_pair's_order": {"agree": 9, "disagree": 1}, "mean_difference": -0.062, "mean_absolute_difference_as_percent_of_the_mean_size": 21.7, "mean_absolute_difference_in_changes_between_members_as_percent_of_their_mean_size": 40.0}}}]}